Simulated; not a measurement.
{"material": "amorphous SiO₂/largely crystalline HfO₂ with an oxide layer of 75% Y and 25% Sc", "family": "dipole layers between amorphous silica and largely crystalline hafnia", "design": {"dopant": "Y", "codopant": "Sc", "share": 25}, "added_cations_1e14_per_cm2": {"Sc": 1.81, "Y": 5.44}, "method": "Learned potentials made this structure. NEP89 quenched the two films, and PET-MAD relaxed them, and then, with every mass set to 25 u, melted the middle of the stack at 5000 K, held it at 3200 K for 4.5 ps, cooled it to 1400 K in 9 ps and then to 100 K, and relaxed it. r²SCAN at 500 eV (PAW, Γ point, dipole correction) then relaxed it for up to 12 steps, towards 0.12 eV/Å. Atoms tagged 0 stayed where the potentials put them, and those tagged 2 moved as one body. The undoped stacks' and crystalline oxides' values were calculated beforehand in the DFT code, with the same PAW files. A threshold shift is the vacuum step of a blank, which is the same stack with a layer of HfO₂, less this stack's.", "check_against_measurements": "This method missed its check: for six elements, differences between mean shifts were 0.32 V off, where 0.25 was allowed and predicting no change gives 0.44. That supports a large change's direction, and not its size. The other quantities are unchecked. Measured with Sc alone, in other stacks: −0.05 V for a whole film of its oxide, with fixed charge taken out (Adachi et al., ECS Transactions 11(4), 157, 2007). Measured with Y alone, in other stacks: −0.14 V for 0.1 nm of its oxide, and −0.22 V for 0.7 nm (Zheng et al., IEEE Transactions on Electron Devices, 2022).", "limits": "There is no silicon channel, gate metal or fixed charge, and the layer was put at the interface by hand. The potentials have no explicit long-range electrostatics. PET-MAD's energies favour large dipoles more than r²SCAN's do, so it probably exaggerates differences between layers. The slab's free faces can set its gap. The melt's height is fixed by an assumed volume for each oxide, which the added thickness mostly repeats.", "note": "This is one small glass. Its step scatters from glass to glass by 0.6 to 1.2 V, depending on the layer, so only the mean of many is a prediction. A state's shares are as the DFT code divides it among the atoms, and another division would give other shares.", "zero_of_the_shifts": "The blank only adds HfO₂ to HfO₂, which should shift nothing, yet its vacuum step lies 0.26 ± 0.05 V from that of the stack with no layer, for an unknown cause. So the zero of these shifts is unsure by about that much, and those from the blank were mostly more negative than the measured ones.", "threshold_shift_of_all_cells_V": {"mean": -0.371, "standard_error": 0.071, "cells": 128, "mean_from_the_stack_with_no_layer": -0.106}, "r2SCAN": {"vacuum_step_hafnia_less_silica_eV": -1.508, "slab_gap_eV": 4.299, "highest_filled_state_shares": {"O": 0.93, "Si": 0.04, "Hf": 0.0, "Y": 0.03, "Sc": 0.0}, "lowest_empty_state_shares": {"O": 0.44, "Si": 0.0, "Hf": 0.33, "Y": 0.12, "Sc": 0.1}, "threshold_shift_V": -0.051, "largest_force_left_eV_per_angstrom": 0.114, "dopants": {"Sc": {"effective_coordination_number": 4.35, "oxygen_bond_angstrom": 2.062, "share_of_its_oxygens_on_Si": 0.25, "share_of_its_oxygens_on_Hf": 1.0}, "Y": {"effective_coordination_number": 5.1, "oxygen_bond_angstrom": 2.238, "share_of_its_oxygens_on_Si": 0.38, "share_of_its_oxygens_on_Hf": 0.72}}, "Si_O_Si_bridges": 41, "oxygens_on_one_Si": 14, "O_O_bonds": 0}, "structure_from_the_learned_potentials": {"cell_angstrom": [10.5, 10.5, 29.0], "elements": "O O Si O O O O Si Si O O Si O O O Si O O Si Si Si O O Si O O O Si O O Si Si O O O O O Si Si O O O Si Si O O Si O O Si O O O O O O O O O Si O Si Si O O O O Si Si O O Si O Hf O Hf O Hf Hf O O Hf Hf O O O O Hf O O O O O O O Hf O Hf O Hf O Hf O O Hf O O Hf O O O Hf O Hf O O O O O Hf O O O Hf O O O O Hf Hf O Hf Hf Hf O O O Hf O O O O O Hf O O Y Sc O O Sc O O O Y O Y Y Y O O Y O O", "tags": "01110100010100111001001000001100110001001010111011101010000110101111011111221112112122221122211211111212211122222222111112111212122112122221122211111111111111111111", "positions_angstrom": [[2.293, 9.936, 7.171], [7.696, 0.158, 10.259], [7.041, 9.789, 14.34], [2.856, 5.584, 10.695], [10.026, 10.475, 7.376], [1.283, 2.307, 12.226], [7.614, 9.796, 6.067], [3.198, 8.731, 6.576], [0.568, 2.601, 8.644], [2.608, 0.113, 11.033], [9.346, 1.275, 5.279], [4.089, 0.257, 11.715], [1.461, 1.271, 8.652], [9.196, 4.045, 5.411], [5.146, 4.105, 12.526], [6.515, 6.086, 9.756], [3.855, 6.822, 12.86], [6.15, 9.936, 8.223], [1.002, 10.329, 8.07], [6.62, 4.21, 12.016], [3.392, 6.002, 7.453], [3.493, 7.612, 7.729], [7.308, 5.407, 12.979], [0.441, 7.893, 5.776], [5.853, 1.203, 6.261], [0.282, 7.858, 7.418], [1.754, 5.787, 7.519], [6.083, 5.442, 6.718], [7.904, 6.882, 9.942], [5.173, 0.487, 10.58], [0.398, 6.431, 8.228], [9.341, 2.633, 6.2], [6.774, 4.616, 10.439], [3.381, 3.103, 10.722], [2.081, 8.043, 5.504], [0.166, 2.857, 7.102], [4.703, 9.292, 6.095], [2.925, 4.291, 9.725], [6.062, 10.117, 6.606], [10.09, 9.16, 5.195], [2.783, 3.94, 13.432], [6.029, 2.026, 8.722], [3.778, 6.812, 11.21], [9.2, 10.286, 5.971], [0.945, 9.417, 9.47], [1.462, 3.856, 9.198], [1.844, 9.176, 10.805], [9.614, 5.577, 7.632], [1.216, 8.958, 12.307], [2.851, 2.874, 12.263], [9.796, 2.541, 9.605], [6.267, 6.156, 8.161], [3.002, 8.078, 10.575], [4.55, 5.86, 6.252], [9.537, 5.787, 11.771], [10.116, 6.56, 5.264], [7.469, 5.895, 5.945], [5.995, 3.833, 6.722], [8.076, 2.392, 7.18], [6.307, 0.539, 9.445], [4.357, 9.477, 12.623], [9.087, 5.544, 6.056], [8.407, 10.002, 11.603], [3.85, 4.76, 8.422], [9.143, 8.537, 11.352], [8.908, 10.048, 17.697], [5.271, 6.758, 10.56], [9.298, 7.038, 10.722], [6.465, 2.39, 7.204], [7.466, 2.842, 12.384], [0.112, 6.781, 9.771], [8.925, 5.452, 13.26], [6.353, 4.69, 20.177], [7.971, 5.846, 19.586], [4.62, 0.62, 21.796], [8.113, 1.882, 23.374], [3.092, 10.249, 14.886], [0.971, 5.936, 19.728], [3.689, 8.42, 14.221], [6.358, 3.033, 23.803], [6.408, 6.945, 18.798], [7.729, 2.717, 14.553], [9.859, 4.468, 22.272], [2.802, 5.096, 20.199], [4.62, 5.87, 21.79], [9.866, 0.591, 23.749], [1.109, 0.625, 21.791], [4.614, 7.129, 23.372], [1.055, 10.232, 17.938], [2.915, 4.87, 16.066], [9.868, 8.283, 23.801], [8.116, 8.598, 21.988], [4.617, 8.597, 21.983], [6.394, 3.814, 15.345], [1.275, 4.956, 17.955], [4.613, 1.882, 23.374], [8.31, 9.059, 14.972], [4.655, 5.753, 19.607], [3.884, 7.044, 18.21], [2.378, 6.644, 16.802], [10.179, 7.596, 16.761], [1.11, 1.883, 23.373], [1.076, 2.39, 16.77], [1.109, 3.349, 21.982], [1.112, 7.133, 23.368], [10.032, 1.805, 18.926], [4.319, 2.258, 16.534], [10.239, 0.809, 16.729], [6.369, 0.592, 23.746], [4.612, 3.344, 21.98], [2.862, 5.84, 23.734], [9.865, 9.72, 22.275], [8.108, 5.875, 21.791], [2.861, 4.463, 22.269], [8.11, 3.348, 21.984], [1.104, 5.873, 21.788], [6.228, 1.697, 18.91], [1.486, 7.515, 18.625], [6.274, 9.866, 20.146], [10.179, 8.235, 14.977], [2.9, 10.035, 20.155], [2.863, 8.28, 23.8], [2.853, 1.948, 19.057], [2.821, 3.262, 17.379], [9.865, 4.626, 20.033], [6.363, 5.84, 23.748], [9.566, 7.122, 19.591], [6.363, 8.282, 23.805], [4.705, 0.414, 19.497], [6.368, 9.715, 22.277], [8.12, 0.625, 21.793], [1.312, 0.764, 19.651], [10.263, 8.653, 18.487], [6.361, 4.467, 22.274], [4.456, 4.326, 18.258], [9.86, 3.034, 23.801], [2.863, 0.591, 23.742], [8.114, 7.13, 23.376], [2.862, 3.032, 23.8], [4.791, 9.938, 17.647], [10.028, 9.888, 20.165], [1.115, 8.6, 21.978], [9.859, 5.841, 23.744], [2.866, 9.716, 22.275], [8.023, 4.661, 17.981], [9.459, 6.576, 14.23], [8.106, 0.584, 19.525], [5.362, 8.0, 17.328], [9.319, 3.942, 13.762], [7.224, 9.779, 12.721], [4.675, 0.452, 15.812], [1.829, 7.734, 15.123], [9.52, 0.541, 12.21], [0.174, 10.333, 15.053], [4.368, 4.997, 14.294], [3.727, 1.519, 12.732], [1.403, 0.376, 13.297], [9.68, 2.661, 11.644], [9.957, 3.694, 17.847], [8.814, 2.301, 16.252], [4.275, 7.126, 15.738], [6.227, 3.385, 17.573], [5.654, 9.139, 15.012], [6.752, 0.878, 14.801]]}, "structure_after_r2SCAN": {"cell_angstrom": [10.5, 10.5, 29.0], "elements": "O O Si O O O O Si Si O O Si O O O Si O O Si Si Si O O Si O O O Si O O Si Si O O O O O Si Si O O O Si Si O O Si O O Si O O O O O O O O O Si O Si Si O O O O Si Si O O Si O Hf O Hf O Hf Hf O O Hf Hf O O O O Hf O O O O O O O Hf O Hf O Hf O Hf O O Hf O O Hf O O O Hf O Hf O O O O O Hf O O O Hf O O O O Hf Hf O Hf Hf Hf O O O Hf O O O O O Hf O O Y Sc O O Sc O O O Y O Y Y Y O O Y O O", "tags": "01110100010100111001001000001100110001001010111011101010000110101111011111221112112122221122211211111212211122222222111112111212122112122221122211111111111111111111", "positions_angstrom": [[2.293, 9.936, 7.171], [7.743, 0.19, 10.171], [6.948, 9.922, 14.19], [2.826, 5.615, 10.641], [10.026, 10.475, 7.376], [1.294, 2.375, 12.133], [7.614, 9.796, 6.067], [3.198, 8.731, 6.576], [0.568, 2.601, 8.644], [2.618, 0.154, 10.962], [9.346, 1.275, 5.279], [4.092, 0.311, 11.651], [1.461, 1.271, 8.652], [9.196, 4.045, 5.411], [5.116, 4.145, 12.385], [6.533, 6.138, 9.734], [3.8, 6.875, 12.768], [6.15, 9.936, 8.223], [1.002, 10.329, 8.07], [6.594, 4.242, 11.898], [3.392, 6.002, 7.453], [3.493, 7.612, 7.729], [7.26, 5.442, 12.874], [0.441, 7.893, 5.776], [5.853, 1.203, 6.261], [0.282, 7.858, 7.418], [1.754, 5.787, 7.519], [6.083, 5.442, 6.718], [7.892, 6.981, 9.927], [5.205, 0.518, 10.552], [0.398, 6.431, 8.228], [9.341, 2.633, 6.2], [6.813, 4.65, 10.341], [3.396, 3.119, 10.661], [2.081, 8.043, 5.504], [0.166, 2.857, 7.102], [4.703, 9.292, 6.095], [2.905, 4.306, 9.697], [6.062, 10.117, 6.606], [10.09, 9.16, 5.195], [2.786, 3.976, 13.376], [6.029, 2.026, 8.722], [3.763, 6.842, 11.13], [9.2, 10.286, 5.971], [0.927, 9.428, 9.464], [1.433, 3.871, 9.203], [1.876, 9.203, 10.759], [9.614, 5.577, 7.632], [1.296, 8.974, 12.28], [2.872, 2.922, 12.205], [9.774, 2.534, 9.571], [6.267, 6.156, 8.161], [3.024, 8.116, 10.474], [4.55, 5.86, 6.252], [9.518, 5.84, 11.72], [10.116, 6.56, 5.264], [7.469, 5.895, 5.945], [5.995, 3.833, 6.722], [8.076, 2.392, 7.18], [6.328, 0.551, 9.418], [4.369, 9.52, 12.529], [9.087, 5.544, 6.056], [8.422, 10.064, 11.532], [3.85, 4.76, 8.422], [9.178, 8.597, 11.342], [8.814, 10.312, 17.478], [5.272, 6.772, 10.531], [9.297, 7.103, 10.69], [6.465, 2.39, 7.204], [7.451, 2.887, 12.268], [0.113, 6.811, 9.759], [8.87, 5.521, 13.188], [6.274, 4.987, 19.886], [7.9, 6.139, 19.306], [4.53, 0.945, 21.519], [8.022, 2.207, 23.098], [2.994, 10.353, 14.723], [0.87, 6.199, 19.46], [3.565, 8.513, 14.066], [6.268, 3.358, 23.527], [6.366, 7.224, 18.487], [7.615, 2.859, 14.413], [9.768, 4.793, 21.995], [2.718, 5.394, 19.931], [4.529, 6.195, 21.513], [9.775, 0.916, 23.472], [1.018, 0.95, 21.514], [4.524, 7.454, 23.095], [0.975, 10.484, 17.708], [2.845, 5.071, 15.822], [9.777, 8.608, 23.525], [8.025, 8.923, 21.712], [4.526, 8.922, 21.706], [6.304, 3.994, 15.183], [1.21, 5.198, 17.704], [4.522, 2.207, 23.098], [8.214, 9.209, 14.828], [4.564, 6.047, 19.345], [3.824, 7.379, 18.017], [2.355, 6.829, 16.626], [9.931, 7.82, 16.602], [1.019, 2.208, 23.096], [0.99, 2.622, 16.489], [1.019, 3.674, 21.705], [1.021, 7.458, 23.092], [9.968, 2.089, 18.662], [4.236, 2.48, 16.275], [10.163, 1.036, 16.505], [6.278, 0.917, 23.469], [4.522, 3.669, 21.703], [2.771, 6.165, 23.457], [9.774, 10.045, 21.998], [8.017, 6.2, 21.514], [2.77, 4.788, 21.992], [8.019, 3.674, 21.707], [1.013, 6.198, 21.512], [6.129, 1.988, 18.682], [1.384, 7.762, 18.349], [6.186, 10.158, 19.877], [10.061, 8.373, 14.817], [2.81, 10.327, 19.889], [2.772, 8.605, 23.523], [2.766, 2.233, 18.806], [2.741, 3.478, 17.098], [9.77, 4.906, 19.757], [6.272, 6.165, 23.471], [9.492, 7.414, 19.402], [6.272, 8.607, 23.528], [4.616, 0.691, 19.229], [6.277, 10.04, 22.0], [8.03, 0.95, 21.516], [1.224, 1.057, 19.398], [10.175, 8.922, 18.264], [6.27, 4.792, 21.997], [4.337, 4.623, 17.996], [9.769, 3.359, 23.525], [2.772, 0.916, 23.465], [8.023, 7.455, 23.099], [2.771, 3.357, 23.523], [4.723, 10.22, 17.398], [9.94, 10.199, 19.912], [1.024, 8.925, 21.701], [9.768, 6.166, 23.467], [2.775, 10.041, 21.998], [7.964, 4.941, 17.712], [9.336, 6.668, 14.16], [8.019, 0.884, 19.255], [5.314, 8.284, 17.068], [9.276, 4.019, 13.69], [7.176, 9.867, 12.579], [4.585, 0.664, 15.556], [1.71, 7.879, 15.007], [9.528, 0.606, 12.137], [0.073, 10.469, 14.886], [4.372, 5.097, 14.167], [3.748, 1.568, 12.671], [1.351, 0.456, 13.186], [9.69, 2.744, 11.59], [9.878, 3.954, 17.555], [8.69, 2.487, 16.087], [4.218, 7.276, 15.56], [6.147, 3.692, 17.409], [5.573, 9.286, 14.887], [6.658, 1.02, 14.606]]}, "run_times": ["melt and quench of 2 cells with the learned potential PET-MAD, 64 runs (164 atoms): 2,374 to 6,176 s each on 4 vCPUs (AMD EPYC, Intel Xeon).", "r²SCAN relaxation, 128 runs (164 atoms): 116 to 1,543 s each on 16 vCPUs (AMD EPYC, Intel Xeon).", "HSE06 single point, 4 runs (164 atoms): 417 to 856 s each on 16 vCPUs (AMD EPYC, Intel Xeon)."]}